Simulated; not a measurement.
{"formula": "Sr11Ru4O24", "space_group": "I4_1/a", "property": "Mössbauer parameters", "of": {"nucleus": "99Ru"}, "method": {"name": "r²SCAN", "program": "dft", "known_error": "In our tests its isomer shifts missed 11 measured ones by 0.06 mm/s on average, of a range of 1.9."}, "notes": ["The parameters are for atoms at rest. Velocities are for the γ ray of 89.4 keV. The coupling is eQVzz, for the excited level's tabulated quadrupole moment Q of +231 mb (Stone, IAEA, INDC(NDS)-0833, 2021). A site's number counts its element's sites in the structure's order.", "The hyperfine field rests on the calculated magnetic order, leaves out its orbital and dipolar parts, which can be as large, and isn't given as a value. In our tests on two oxides, with parallel spins, it was 0.9 and 2.9 times the measured one.", "The isomer shift is against Ru metal, from the density at the nucleus by a straight line that is fitted to the measured shifts of 11 sites. Four of those are complex ions, which we calculated in salts of our own choice. We haven't compared this nucleus's calculated couplings with measured ones.", "The gradients are those of the magnetic state, whose order, uneven filling of the orbitals or slight distortion can give a site a gradient or an asymmetry that the structure's symmetry forbids.", "The gradient at Ru depends on how its open d shell is filled, which spin–orbit coupling, left out here, can change. In our tests on four salts of Fe with nearly degenerate d orbitals, the splittings were mostly 1.6 to 3 times too large.", "Where the asymmetry is near 1, the signs and Vzz's axis say little.", "A range runs over a site's atoms, which the magnetic state makes differ.", "The remaining notes are on the crystal's structure and ground state.", "r²SCAN can choose the wrong magnetic order, or give one to a crystal that really has none."], "caution": "The crystal's structure or ground state is in some doubt; see the notes after the results.", "structure": {"origin_choice": 2, "cell": {"a": 11.669, "c": 15.93}, "sites": [["Sr", "4a", 0, 0.25, 0.125], ["Sr", "8e", 0, 0.25, 0.3616], ["Sr", "16f", 0.0252, 0.0378, 0.7183], ["Sr", "16f", 0.204, 0.0124, 0.1376], ["Ru", "8c", 0, 0, 0], ["Ru", "8d", 0, 0, 0.5], ["O", "16f", 0.0135, 0.4765, 0.1181], ["O", "16f", 0.0767, 0.4225, 0.5851], ["O", "16f", 0.096, 0.1271, 0.4766], ["O", "16f", 0.1047, 0.4377, 0.4213], ["O", "16f", 0.1142, 0.1132, 0.9975], ["O", "16f", 0.1212, 0.3827, 0.9812]], "relaxed_in": "r²SCAN", "starting_structure": "a guess, made by putting other elements into another crystal's structure, and relaxing or resizing it with learned potentials"}, "values": {"sites": {"Ru1": {"isomer_shift_mm_per_s": 0.34, "quadrupole_coupling_mm_per_s": 0.46, "Vzz_1e21_V_per_m2": 5.94, "asymmetry": 0.87, "Vzz_axis": "towards a neighbouring O", "contact_hyperfine_field_T": null}, "Ru2": {"isomer_shift_mm_per_s": 0.59, "quadrupole_coupling_mm_per_s": {"from": 1.06, "to": 1.1}, "Vzz_1e21_V_per_m2": {"from": 13.7, "to": 14.2}, "asymmetry": 0.19, "contact_hyperfine_field_T": null}}, "mean_isomer_shift_mm_per_s": 0.47}, "ground_state": {"method": "r²SCAN", "program": "dft", "energy_above_hull_meV_per_atom": 8, "magnetic_order": "antiferromagnetic", "kind_of_order_is_decided_in_this_method": false}, "notes_on_the_results": {"notes": ["At Ru1 the calculation gives a contact hyperfine field of size 31.8 T.", "At Ru2 the calculation gives a contact hyperfine field of size 16.8 T.", "By Löwdin's projections, Ru1's d orbitals hold 5.92 electrons, and dxy + dx²−y² − (dxz + dyz)/2 − dz² is +0.16, with z along the axis of Vzz; Ru2's d orbitals hold 5.82 electrons, and dxy + dx²−y² − (dxz + dyz)/2 − dz² is +0.31, with z along the axis of Vzz. These counts move charge from anions to cations, so they compare only between sites with like neighbours, and to about 0.03 electron. A positive imbalance makes Vzz more positive, but uneven p orbitals, which aren't counted, often outweigh it.", "The remaining notes are on the crystal's structure and ground state.", "The magnetic order is undecided, since the lowest states are too close to rank with confidence.", "Without a U, the gap in r²SCAN of a compound with moments on an open d shell can be several times too narrow.", "The ground state leaves out spin–orbit coupling, which is strong on Ru, and can change or remove the moments, and with them the order and any gap."]}, "run_times": {"this_property": ["r²SCAN single point with electric field gradients (78 atoms, 4×4×4 k-mesh, spin-polarised): 24 min on 16 vCPUs (AMD EPYC).", "r²SCAN single point (78 atoms, 4×4×4 k-mesh, spin-polarised): 23 min on 16 vCPUs (AMD EPYC).", "Together these used 12 vCPU-hours."]}}